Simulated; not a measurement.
{"formula": "Ba2YAlO5", "space_group": "P2_1/c", "property": "surface energy and band edges", "of": {"face": "(0 0 1)", "termination": "O, with O at 0.78 Å and Ba at 1.04 Å beneath it as cut"}, "method": {"name": "r²SCAN on a slab, with HSE06 for the band edges that are marked so", "program": "dft", "known_error": "In our tests on ten faces, ionisation energies were on average 0.4 eV off in HSE06 and 0.8 in r²SCAN, and up to 1.1 and 1.7 too low (MgO), and seven faces' affinities 0.3 and 0.4 eV off on average, and up to 0.9 and 1.2; the surface energy is untested."}, "notes": ["The band edges are the crystal's own, and leave out the face's states in the gap.", "The cut breaks 17.3 Ba–O (2.67 to 3.07 Å) and 4.3 Y–O (2.20 Å) bonds per nm², for the two new faces together.", "The slab is bare and stoichiometric. A learned potential (PET-OMat) chose its cut and starting positions, from which r²SCAN relaxed it, with its middle held. A reconstruction may have been missed.", "The remaining notes are on the crystal's structure and ground state.", "The gap in r²SCAN is typically 20 to 30% too narrow, by our tests."], "caution": "Some of these results are doubtful; see the notes after them.", "values": {"surface_energy_J_per_m2": 0.95, "ionisation_energy_eV": 5.53, "electron_affinity_eV": 1.04, "ionisation_energy_hse06_eV": 6.22, "electron_affinity_hse06_eV": 0.84, "gap_at_face_eV": 4.03, "filled_surface_states_above_valence_top_eV": 0.24, "empty_surface_states_below_conduction_bottom_eV": 0.21, "tensile_surface_stress_averaged_over_directions_N_per_m": 0.9, "outer_atoms_move_out_from_slab_middle_A": {"O": -0.37}}, "structure": {"cell": {"a": 7.654, "b": 6.026, "c": 14.532, "beta": 120.25}, "sites": [["Ba", "4e", 0.1195, 0.2461, 0.1231], ["Ba", "4e", 0.3658, 0.7443, 0.3496], ["Y", "4e", 0.1397, 0.2494, 0.874], ["Al", "4e", 0.3365, 0.74, 0.082], ["O", "4e", 0.0185, 0.534, 0.7669], ["O", "4e", 0.172, 0.739, 0.6341], ["O", "4e", 0.2595, 0.5442, 0.4858], ["O", "4e", 0.2823, 0.0202, 0.516], ["O", "4e", 0.4008, 0.2398, 0.8292]], "relaxed_in": "r²SCAN", "starting_structure": "a guess, made by putting other elements into another crystal's structure, and relaxing or resizing it with learned potentials", "slab": {"atoms": 72, "thickness_A": 25.1, "surface_cell": {"a": 6.03, "b": 7.65, "gamma": 90.0}}}, "ground_state": {"method": "r²SCAN", "program": "dft", "energy_above_hull_meV_per_atom": 0, "magnetic_order": "none"}, "notes_on_the_results": {"notes": ["The lowest of the face's empty states lies only 1.25 eV under the vacuum level, and so may reach well outside the face."]}, "run_times": {"this_property": ["The learned potential PET-OMat, first guess at the structure, which DFT may not use (36 atoms): 15 s on 4 vCPUs (AMD EPYC).", "The learned potential PET-OMat, screening and relaxations of candidate slabs, 4 runs: from 2.1 min (at most 128 atoms, 1 face) to 9.8 min (at most 128 atoms, 13 faces) on 16 vCPUs (AMD EPYC), summing to 21 min.", "r²SCAN relaxation in a fixed cell, 6 runs (cell with vacuum): from 15 s (36 atoms, 9 k-points, 7 steps) to 1.8 min (108 atoms, 6 k-points, 5 steps) on 16 vCPUs, summing to 5.7 min.", "r²SCAN single point, 11 runs: from 11 s (72 atoms, 2 k-points, cell with vacuum) to 1.7 min (108 atoms, 8 k-points, cell with vacuum) on 16 vCPUs, summing to 6.8 min.", "r²SCAN single point (36 atoms, 4 k-points, cell with vacuum): 35 s on 4 vCPUs (Intel Xeon).", "r²SCAN single point with band energies, 3 runs (cell with vacuum): from 2.5 min (72 atoms, 12 k-points, bands at 16 k-points) to 3.5 min (108 atoms, 8 k-points, bands at 14 k-points) on 16 vCPUs (Intel Xeon), summing to 9.4 min.", "r²SCAN single point with band energies, 2 runs (36 atoms, bands at 1 k-point): 30 s (12 k-points) and 32 s (18 k-points) on 4 vCPUs (Intel Xeon).", "HSE06 single point with band energies (36 atoms, 12 k-points, bands at 2 k-points): 70 s on 16 vCPUs (Intel Xeon).", "HSE06 single point, 3 runs (cell with vacuum): from 49 s (36 atoms, 4 k-points) to 87 s (72 atoms, 2 k-points) on 16 vCPUs (Intel Xeon), summing to 3.6 min.", "Together these used 13 vCPU-hours.", "These runs were for 3 cuts of its faces together."]}}